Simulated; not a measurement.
{"formula": "Mn2Ta9S6", "space_group": "P-62m", "property": "relaxed structure and formation energy", "method": {"name": "r²SCAN", "program": "dft", "known_error": "On magnetic metals in our tests, it missed measured formation enthalpies by 0.08 eV per atom and volumes by 2% on average. Its competing phases and elements may have used any of our builds. Put on one zero, their energies agreed within 0.13 meV per atom in nine of ten, but about one magnetic run in fifty ended in another state."}, "notes": ["A learned potential took the relaxation's first steps, and DFT finished it. No distortion of lower symmetry was looked for, except any that an order of spins or orbitals brings, so the crystal may be unstable against one.", "The values with spin–orbit coupling rest on a further run, with no atom moved and the spins started along c. All the others leave it out.", "The hull is built from a list of measured and predicted phases of these elements, in the same method. Most of those were relaxed by a learned potential and then loosely by DFT, which in a few left the potential's cell as it was.", "In our tests the cohesive energies of 22 transition metals missed by 0.4 eV per atom on average, and a compound carries its elements' errors in proportion.", "The states at the Fermi level are averaged over about 0.1 eV.", "A label such as Ta1 counts that element's sites, in the structure's order.", "Our list of phases has no other structure of this formula, so none was compared.", "r²SCAN can give a metal moments that are too large, or that the real one lacks, and can choose the wrong order."], "structure": {"cell": {"a": 10.389, "c": 3.277}, "sites": [["Mn", "2c", "1/3", "2/3", 0], ["Ta", "3f", 0.4597, 0, 0], ["Ta", "6k", 0.1986, 0.7367, 0.5], ["S", "3f", 0.7067, 0, 0], ["S", "3g", 0.2779, 0, 0.5]], "relaxed_in": "r²SCAN", "before_relaxation": {"source": "a guess, made by putting other elements into another crystal's structure, and relaxing or resizing it with learned potentials", "space_group": "P-62m", "cell": {"a": 10.412, "c": 3.286}, "sites": [["Mn", "2c", "1/3", "2/3", 0], ["Ta", "3f", 0.4603, 0, 0], ["Ta", "6k", 0.2013, 0.7375, 0.5], ["S", "3f", 0.7045, 0, 0], ["S", "3g", 0.2788, 0, 0.5]]}}, "values": {"formation_energy_eV_per_atom": -0.762, "energy_above_hull_meV_per_atom": 35, "cohesive_energy_eV_per_atom": 6.4, "band_gap_eV": 0.0, "states_at_fermi_level_per_eV_per_atom": 0.52, "unenhanced_sommerfeld_coefficient_mJ_per_K2_per_mol_of_atoms": 1.24, "density_g_per_cm3": 10.47, "volume_Å3_per_atom": 18.02, "magnetic_order": "antiferromagnetic", "kind_of_order_is_decided_in_this_method": true, "net_moment_μB_per_formula_unit": 0.0, "formation_energy_with_spin_orbit_eV_per_atom": -0.764, "band_gap_with_spin_orbit_eV": 0.0, "states_at_fermi_level_with_spin_orbit_per_eV_per_atom": 0.45, "dimensions_of_bonding": 3, "is_polar": false, "nearest_neighbours_Å": {"Ta–S": 2.43, "Mn–Ta": 2.49}, "neighbours": {"Mn": "9 Ta (6 at 2.49 and 3 at 3.03 Å)", "Ta1": "3 S (2 at 2.50 and 1 at 2.57 Å), 2 Mn at 3.03 Å and 10 Ta (4 at 3.05, 4 at 3.18 and 2 at 3.28 Å)", "Ta2": "3 S (1 at 2.43 and 2 at 2.53 Å), 2 Mn at 2.49 Å and 9 Ta at 3.05 to 3.57 Å", "S1": "5 Ta (4 at 2.53 and 1 at 2.57 Å)", "S2": "4 Ta (2 at 2.43 and 2 at 2.50 Å)"}, "shortest_distances_of_other_pairs_Å": {"Mn–Mn": 3.28}, "lowest_mixture_of_other_formulas": [{"formula": "Ta3S2", "space_group": "Aem2", "share_of_atoms": 0.765, "formation_energy_eV_per_atom": -0.88, "structure_is_from": "the Materials Project"}, {"formula": "TaMn", "space_group": "Pm-3m", "share_of_atoms": 0.141, "formation_energy_eV_per_atom": -0.131, "structure_is_by_analogy": true}, {"formula": "MnS", "space_group": "F-43m", "share_of_atoms": 0.094, "formation_energy_eV_per_atom": -1.12, "structure_is_from": "the Materials Project"}], "energy_above_that_mixture_meV_per_atom": 35}, "notes_on_the_results": {"notes": ["Through its 3 S, Ta1 shares corners with 10 Ta (Ta–S–Ta 73 to 82°). Through its 3 S, Ta2 shares an edge with 1 Ta, and corners with 9 Ta (Ta–S–Ta 73 to 154°). That count leaves out Mn.", "The formation energy is relative to antiferromagnetic δ-Mn (lower in r²SCAN than its usual form), bcc Ta and orthorhombic S₈.", "The MnS in the mixture lies 45 meV per atom below its usual form, which is in space group Fm-3m (COD 9008675).", "The relaxed crystal is itself among the listed phases, one built by analogy with a form of Co₂Ta₉S₆."]}, "run_times": {"relaxation_and_ground_state": ["The learned potential PET-OMat, first guess at the structure, which DFT may not use (17 atoms): 8 s on 4 vCPUs (AMD EPYC).", "r²SCAN single point, 3 runs (17 atoms): from 20 s (192 k-points, light settings) to 52 s (375 k-points) on 4 vCPUs (AMD EPYC), summing to 1.8 min.", "r²SCAN single point, 13 runs (spin-polarised): from 11 s (17 atoms, 192 k-points, light settings) to 4.4 min (34 atoms, 270 k-points) on 16 vCPUs (AMD EPYC), summing to 13 min.", "r²SCAN relaxation, 11 runs: from 14 s (17 atoms, 192 k-points, 3 steps) to 4.2 min (34 atoms, 270 k-points, spin-polarised, 4 steps) on 16 vCPUs (AMD EPYC), summing to 15 min.", "r²SCAN single point, 6 runs (spin-polarised, light settings): from 1.8 min to 9.3 min (both of those: 34 atoms, 96 k-points) on 16 vCPUs (AMD EPYC), summing to 37 min.", "r²SCAN single point with band energies (34 atoms, 270 k-points, bands at 108 k-points, spin-polarised): 4.2 min on 16 vCPUs (AMD EPYC).", "r²SCAN single point with density of states (34 atoms, 42 k-points, 336-point k-mesh for the density of states, spin-polarised): 1.9 min on 16 vCPUs (AMD EPYC).", "r²SCAN+SOC single point with density of states (34 atoms, 42 k-points, 336-point k-mesh for the density of states): 4.4 min on 16 vCPUs (AMD EPYC).", "Together these used 20 vCPU-hours."]}}